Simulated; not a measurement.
{"formula": "TlSmP2Se6", "space_group": "P2_1", "property": "Pockels effect", "method": {"name": "r²SCAN perturbation theory for χ⁽²⁾, the Raman tensors and the Born charges, and r²SCAN+rVV10 finite displacements for the vibrations at Γ, in a clamped cell at 0 K and at low optical frequency", "program": "Our DFT code, with our own scripts for combining those by Veithen, Gonze and Ghosez's formula", "known_error": "In our tests on ten bulk crystals with gaps over 1.5 eV in r²SCAN, a main entry was typically 16% from the measured one and 0.6 to 1.3 times it, but three or four times off against films of AlN and GaN, and other entries were rougher."}, "notes": ["r is in Voigt's notation, with x, y and z along a, b and c. Symmetry gives the entries that aren't listed, and all change sign in the inverted crystal.", "Each largest value is over all polarisations of the light and directions of the field. The field's sense, which isn't given, is the one that makes r positive, and its parts' signs follow that.", "A field E changes the refractive index n by −n³rE/2.", "The electrons' and the ions' parts are given for the six largest entries only.", "The values leave out spin–orbit coupling.", "The remaining notes are on the crystal's structure and ground state.", "Sm is calculated as trivalent, with its 4f electrons held in the core, so their moment and levels are left out. Its PAW file is pslibrary's, regenerated with an added f projector that was set by agreement with VASP.", "Sm's empty 4f level may really lie below the conduction band, and narrow the gap.", "The gap in r²SCAN+rVV10 is typically 20 to 30% too narrow, by our tests.", "The ground state's values with spin–orbit coupling are our DFT code's without it, plus the changes that VASP finds in r²SCAN, since our DFT code can't add it with our PAW files that hold 4f electrons in the core."], "structure": {"cell": {"a": 6.797, "b": 7.61, "c": 10.147, "beta": 90.78}, "sites": [["Tl", "2a", 0.1865, 0, 0.4923], ["Sm", "2a", 0.2876, 0.7809, 0.9979], ["P", "2a", 0.1874, 0.2876, 0.8211], ["P", "2a", 0.3104, 0.5066, 0.6991], ["Se", "2a", 0.0889, 0.6926, 0.2617], ["Se", "2a", 0.0969, 0.7151, 0.7275], ["Se", "2a", 0.1347, 0.4085, 0.0168], ["Se", "2a", 0.3487, 0.411, 0.5035], ["Se", "2a", 0.4242, 0.0887, 0.8231], ["Se", "2a", 0.4275, 0.0887, 0.1805]], "relaxed_in": "r²SCAN+rVV10", "starting_structure": "a calculated one from the Materials Project"}, "values": {"largest_r_pm_per_V": 4.01, "largest_n3r_pm_per_V": 79.9, "largest_n3r_over_the_permittivity_along_the_field_pm_per_V": 6.88, "of_the_largest_r": {"light_polarised": "along b", "field": "along b", "electrons_part_pm_per_V": 2.81, "ions_part_pm_per_V": 1.2, "clamped_permittivity_along_the_field": 11.6, "vibrations_that_give_most": [{"frequency_cm-1": 87, "part_pm_per_V": 0.72, "kinetic_energy": "59% on Se and 36% on Sm"}, {"frequency_cm-1": 63, "part_pm_per_V": 0.41, "kinetic_energy": "77% on Se and 13% on Sm"}, {"frequency_cm-1": 222, "part_pm_per_V": 0.38, "kinetic_energy": "96% on Se"}]}, "r_pm_per_V": {"r22": -4.01, "r61": -0.89, "r12": -0.48, "r63": 0.37, "r43": -0.27, "r41": 0.21, "r32": -0.16, "r52": 0.16}, "electrons_parts_pm_per_V": {"r22": -2.81, "r61": -0.29, "r12": -0.29, "r63": 0.16, "r43": -0.62, "r41": 0.16}, "ions_parts_pm_per_V": {"r22": -1.2, "r61": -0.6, "r12": -0.19, "r63": 0.2, "r43": 0.35, "r41": 0.05}, "refractive_indices_for_light_polarised": {"along b": 2.711, "at θ = 59° from z and φ = 180° from x": 2.723, "at θ = 31° from z and φ = 0° from x": 2.762}}, "ground_state": {"method": "r²SCAN+rVV10", "program": "our DFT code", "energy_above_hull_meV_per_atom": 0, "magnetic_order_without_4f_moments": "none"}, "notes_on_the_results": {"notes": ["The electrons' response keeps r²SCAN's own gap, which is about 1.7 eV on its k-mesh, though a mesh can miss the band edges. The cell is clamped, as above its acoustic resonances, so the part that a piezoelectric strain adds is left out.", "The product n³r is largest for about the same light and field as r.", "The ratio of n³r to the clamped permittivity along the field is largest for about the same light and field as r.", "The tests that give the known error had no compound of Tl or Sm."]}, "run_times": {"this_property": ["Our DFT code, r²SCAN DFPT Raman tensors and χ⁽²⁾ with their ground state (20 atoms, 36 k-points, 288-point k-mesh for the field's response in a reduced basis): 97 min on 32 vCPUs (Intel Xeon).", "Our DFT code, r²SCAN+rVV10 finite-difference Γ-point phonons with their ground state (20 atoms, 36 k-points): 86 min on 16 vCPUs (Intel Xeon).", "Our DFT code, r²SCAN DFPT permittivity and Born charges with their ground state (20 atoms, 36 k-points, 4×4×4 k-mesh for the field's response in a reduced basis): 6.9 min on 16 vCPUs (Intel Xeon).", "Together these used 76 vCPU-hours."]}}